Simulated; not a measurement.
{"formula": "Zr4ZnIn", "space_group": "C2/m", "property": "electric field gradients and quadrupole couplings", "method": {"name": "r²SCAN", "program": "dft", "known_error": "In our tests on 74 crystals, 83 quadrupole couplings of various elements lay typically 10% from the measured ones, and within 25% four times in five, though small ones can be far off."}, "notes": ["The gradients are for atoms at rest. Vzz is the tensor's principal value of largest size. A coupling is the size of eQVzz/h, for the isotope's tabulated quadrupole moment Q (Stone, IAEA, INDC(NDS)-0833, 2021). A site's number counts its element's sites in the structure's order.", "Spin–orbit coupling is left out, which can move the gradients at and beside In. In our tests it moved some heavy elements' by next to nothing, and Bi's in Bi₂Se₃ by over half."], "caution": "Some of these results are doubtful; see the notes after them.", "structure": {"cell": {"a": 10.616, "b": 3.848, "c": 6.614, "beta": 108.06}, "sites": [["Zr", "4i", 0.3368, 0, 0.6793], ["Zr", "4i", 0.3428, 0, 0.1591], ["Zn", "2a", 0, 0, 0], ["In", "2c", 0, 0, 0.5]], "relaxed_in": "r²SCAN", "starting_structure": "a calculated one from the Alexandria database"}, "values": {"sites": {"Zr1": {"Vzz_1e21_V_per_m2": -3.42, "asymmetry": 0.77, "isotope": "91Zr", "quadrupole_coupling_size_MHz": 14.5, "highest_NQR_line_MHz": 3.99}, "Zr2": {"Vzz_1e21_V_per_m2": 2.68, "asymmetry": 0.35, "isotope": "91Zr", "quadrupole_coupling_size_MHz": 11.4, "highest_NQR_line_MHz": 3.35}, "Zn": {"Vzz_1e21_V_per_m2": 6.25, "asymmetry": 0.4, "isotope": "67Zn", "quadrupole_coupling_size_MHz": 18.4, "highest_NQR_line_MHz": 5.37}, "In": {"Vzz_1e21_V_per_m2": 7.17, "asymmetry": 0.47, "Vzz_axis": "along c (towards a neighbouring Zn)", "isotope": "115In", "quadrupole_coupling_size_MHz": 134, "highest_NQR_line_MHz": 21.9}}}, "ground_state": {"method": "r²SCAN", "program": "dft", "energy_above_hull_meV_per_atom": 86, "magnetic_order": "none"}, "notes_on_the_results": {"notes": ["By Löwdin's projections, In's p orbital along the axis of Vzz holds 0.91 electrons, and the two across it 0.90 each on average. These counts move charge from anions to cations, so they compare only between sites with like neighbours, and to about 0.03 electron. In our tests an imbalance of under 0.2 electron followed the gradient poorly.", "At Zr1, Zr2 and Zn, a coarser mesh of k-points may change the gradient by up to a quarter, or by 0.04 × 10²¹ V/m² where it is small.", "The remaining notes are on the crystal's structure and ground state.", "Started from a learned potential's guess instead, DFT relaxes the crystal into another form, with space group C2/m and 21.74 Å³ per atom, which is 20 meV per atom lower, and which the energy above the hull doesn't count."]}, "run_times": {"this_property": ["r²SCAN single point with electric field gradients, 2 runs (6 atoms): 22 s (1,600 k-points) and 28 s (3,240 k-points) on 16 vCPUs (Intel Xeon).", "r²SCAN single point (6 atoms, 784 k-points): 65 s on 4 vCPUs (Intel Xeon).", "Together these used 18 vCPU-minutes."]}}